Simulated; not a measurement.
{"formula": "PbVTeO6", "space_group": "P-31c", "property": "magnetic ground state among collinear orders", "method": {"name": "r²SCAN", "program": "dft", "known_error": "On insulators without a U in our tests, it told rightly whether a magnet has a net moment or is an antiferromagnet in 124 of 135, missed measured ordered moments by 0.4 μB on average, and gave an order to 9 of 22 that really have none. Its competing phases and elements may have used any of our builds. Put on one zero, their energies agreed within 0.13 meV per atom in nine of ten, but about one magnetic run in fifty ended in another state."}, "notes": ["The moments are spins alone, and a site's is that within a sphere whose radius is about 0.4 of its atom's shortest bond.", "The values with spin–orbit coupling rest on a further run, with no atom moved and the spins started along c. All the others leave it out.", "The nearest spins form triangles, whose three spins can't all be opposed. So a non-collinear order, which this search leaves out, may be lower."], "caution": "Some of these results are doubtful; see the notes after them.", "structure": {"cell": {"a": 5.185, "c": 10.691}, "sites": [["Pb", "2b", 0, 0, 0], ["V", "2c", "1/3", "2/3", 0.25], ["Te", "2d", "2/3", "1/3", 0.25], ["O", "12i", -0.0002, 0.3899, 0.6486]], "relaxed_in": "r²SCAN", "starting_structure": "a calculated one from the Alexandria database"}, "values": {"magnetic_order": "antiferromagnetic", "kind_of_order_is_decided_in_this_method": true, "net_moment_μB_per_formula_unit": 0.0, "site_moments_μB": {"V": [0.78, -0.78]}, "with_spin_orbit": {"sizes_of_spin_moments_μB": {"V": 0.78}}, "without_it_on_the_same_k_points": {"sizes_of_spin_moments_μB": {"V": 0.78}}, "list_of_orders": [{"order": "the ground state's order (spins opposed in 2/3 of the V–V pairs at 5.18 Å and 1/3 at 6.13 Å)", "energy_meV_per_magnetic_atom": -6.6}, {"order": "spins opposed in 2/3 of the V–V pairs at 5.18 Å and half at 6.13 Å", "energy_meV_per_magnetic_atom": -6.5}, {"order": "spins opposed in 2/3 of the V–V pairs at 5.18 Å and 2/3 at 6.13 Å", "energy_meV_per_magnetic_atom": -6.4}, {"order": "parallel spins", "energy_meV_per_magnetic_atom": 0}]}, "ground_state": {"method": "r²SCAN", "program": "dft", "energy_above_hull_meV_per_atom": 27}, "notes_on_the_results": {"notes": ["By their coarse meshes of k-points, the list's energies can be several meV off.", "Spins are opposed in 2/3 of the V–V pairs at 5.18 Å and in 1/3 at 6.13 Å. The spins form (100) layers 1.5 to 3.0 Å apart, two up and two down.", "This is the lowest state found from seven collinear starts. The list's distances and energies, per V, are from rougher runs with fewer k-points, on the structure relaxed from parallel spins. With the two compared states relaxed and with the full k-points, this state lies 7.0 meV per V below parallel spins. The list leaves out further states, from +0.1 up.", "The ground state's band edges weren't searched for again with spin–orbit coupling, so its gap with that may be too wide.", "Without a U, the gap in r²SCAN of a compound with moments on an open d shell can be several times too narrow."]}}